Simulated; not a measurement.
{"formula": "SrMg2Sb2", "space_group": "P-3m1", "property": "point defect", "of": {"defect": "O on Sb's site"}, "method": {"name": "r²SCAN+rVV10 supercell at one k-point, searched from several starting structures in PBEsol, corrected for its size, and set against HSE06's band edges", "program": "VASP 6.6.1, with our DFT code for the band edges and the permittivity, and pydefect 0.10.1 for the correction"}, "notes": ["Charges from +1 to −1 were calculated, in a supercell of 50 atoms whose images lie 11.3 Å apart. There, at one mean-value k-point, away from Γ, VASP relaxed eleven defect structures with PBEsol, and then, with r²SCAN+rVV10, the best at each charge that the defect held. A relaxation stops, often at its first step in the second functional, once it is predicted to gain under 4 meV more in the first or 8 meV in the second, and that gain is counted. One that runs out of steps may have up to 50 meV left. The size correction (after Kumagai and Oba) uses a static permittivity of 13.2 to 14.6 by axis.", "O₂ is taken as no richer than at 1000 K and 1 bar, and all else is at 0 K.", "Only the nearest neighbours are listed, so longer bonds may be left out.", "The remaining notes are on the crystal's structure and ground state.", "The gap in r²SCAN+rVV10 is typically 20 to 30% too narrow, by our tests.", "With spin–orbit coupling a gap in r²SCAN+rVV10 is usually too narrow, so it needn't be nearer the real one than the gap without."], "structure": {"cell": {"a": 4.708, "c": 7.821}, "sites": [["Sr", "1a", 0, 0, 0], ["Mg", "2d", "1/3", "2/3", 0.3723], ["Sb", "2d", "1/3", "2/3", 0.7429]], "relaxed_in": "r²SCAN+rVV10", "starting_structure": "a measured one from the Crystallography Open Database"}, "values": {"host_band_gap_eV": 1.5, "stable_charges": [1, 0, -1], "transition_levels": [{"charges": "+1/0", "above_valence_band_eV": 0.92, "below_conduction_band_eV": 0.58}, {"charges": "0/-1", "above_valence_band_eV": 1.38, "below_conduction_band_eV": 0.12}], "formation_energy_with_fermi_level_at_valence_band_top_eV": {"+1": 1.83, "0": 2.74, "-1": 4.12}, "formation_energy_with_fermi_level_in_mid_gap_eV": 2.58, "growth_for_these_energies": {"favours_the_defect": "most", "chemical_potentials_from_elements_at_0_K_eV": {"O": -6.05, "Sb": -1.85}, "in_equilibrium_with": ["elemental Mg", "solid MgO from the Materials Project", "solid Sr₂MgSb₂ from OQMD"]}, "unpaired_electrons": {"+1": 0, "0": 1, "-1": 0}, "capture_of_a_carrier": {"charge_before": 0, "captures": "hole", "zero_phonon_line_eV": 0.92, "relaxation_energy_eV": 0.32, "mean_phonon_energy_meV": 32, "huang_rhys_factor": 10.0, "classical_barrier_to_nonradiative_capture_eV": 0.28, "emission_peak_if_radiative_eV": 0.6, "emission_width_at_300_K_eV": 0.32}}, "ground_state": {"method": "r²SCAN+rVV10", "program": "our DFT code", "energy_above_hull_meV_per_atom": 0, "magnetic_order": "none"}, "notes_on_the_results": {"notes": ["Aligned by the mean electrostatic potential, HSE06's valence-band top lies 0.18 eV below r²SCAN+rVV10's, and its conduction-band bottom 0.04 eV above r²SCAN+rVV10's, whose gap is 1.28 eV with the supercell's settings. These values leave out spin–orbit coupling, which narrows the ground state's gap by 0.21 eV. Unless it is said below, a deep level stays put while those edges move, so its depth changes by that edge's shift.", "At a charge of +1, it has 4 Mg at 2.05 to 2.13 Å, where Sb had 4 Mg at 2.86 to 2.90 Å and 3 Sr at 3.38 Å (of which 3 Sr are now 4.37 Å away), and lies 1.1 Å off the site. At a charge of 0, with one unpaired electron and 48% of the atoms' spin on one O and three Sr, it has 4 Mg at 2.01 to 2.09 Å, where Sb had 4 Mg at 2.86 to 2.90 Å and 3 Sr at 3.38 Å (of which 3 Sr are now 4.32 Å away), and lies 1.2 Å off the site. At a charge of −1, it has 4 Mg at 1.98 to 2.04 Å, where Sb had 4 Mg at 2.86 to 2.90 Å and 3 Sr at 3.38 Å (of which 3 Sr are now 4.30 to 4.42 Å away), and lies 1.3 Å off the site, and 2 Mg atoms have moved 0.8 Å towards the defect's site.", "At a charge of 0 the defect can capture a hole from the valence-band top, which frees 0.92 eV. The atoms then move, by 2.6 amu^½ Å in mass-weighted distance, and give 0.32 eV to phonons, so the emission peaks at 0.60 eV. Of that relaxation, 0.08 eV is the correction for the cell's size, mostly for the ions' polarisation beyond it. The motion and its forces are only those within the cell. By the forces that set off that motion, the phonons' mean energy is 32 meV, and so the Huang–Rhys factor is 10.0. That makes the band 0.24 eV wide at half its height in the cold, and 0.32 eV at 300 K. The two states' parabolas cross 0.28 eV up, which is the classical barrier to capture without light. Any error in HSE06's gap passes into these energies. Stiff modes rule the phonons' mean energy, so the Huang–Rhys factor is a lower bound. In our tests in GaN, this method's emission peaks were 0.15 to 0.9 eV too low."], "on_the_method": {"known_error": "Twenty donors' levels were 0.15 eV from measured ones on average, but the seven deeper than 0.1 eV were 0.4 off and the worst 1.4; formation energies were 0.5 eV off for Schottky and Frenkel pairs, nearly all in halides, and a like calculation of neutral oxygen vacancies was 0.8 eV off."}}, "run_times": {"this_property": ["Our DFT code, r²SCAN single point, 2 runs (5 atoms): 5 s (75 k-points) and 7 s (288 k-points) on 4 vCPUs (AMD EPYC).", "Our DFT code, r²SCAN single point with band energies, 2 runs (5 atoms, 75 k-points): 6 s (bands at 22 k-points) and 9 s (bands at 68 k-points) on 4 vCPUs (AMD EPYC).", "Our DFT code, HSE06 single point with band energies (5 atoms, 144 k-points, bands at 1 k-point): 16 s on 16 vCPUs (AMD EPYC).", "Our DFT code, r²SCAN single point with band energies (5 atoms, 144 k-points, bands at 4 k-points): 3 s on 4 vCPUs (AMD EPYC).", "Our DFT code, r²SCAN DFPT Γ-point phonons, permittivity and Born charges with their ground state (5 atoms, 144 k-points, 405-point k-mesh for the density and further k-points of its own for the field's response): 48 s on 16 vCPUs (Intel Xeon).", "pydefect, finite-size charge corrections, 12 runs: 2 to 4 s each on 4 vCPUs (AMD EPYC), summing to 30 s.", "Its runs, timed or not, include those on the perfect crystal, and any on an element, but not those behind its hull of competing phases."]}}